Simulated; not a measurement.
{"formula": "Ba3Pd4Bi4", "space_group": "Immm", "property": "plasma frequency and Fermi velocity", "method": {"name": "r²SCAN+rVV10", "program": "The DFT code and BoltzTraP2 26.3.1", "known_error": "In our tests on 28 metals, its plasma frequencies missed the measured ones by 13% in the median and were mostly too high, most of all in the magnets Fe and FeSn, at 1.7 and 2.6 times the measured."}, "notes": ["BoltzTraP2 interpolated the bands from 335 irreducible k-points. The sums over the Fermi surface are at 300 K, without spin–orbit coupling. The plasma frequency is Drude's, unscreened. All electrons are taken to have one mean free path λ, which isn't calculated. Correlations that make electrons heavier are left out."], "values": {"plasma_frequency_eV": 2.93, "rms_fermi_velocity_1e5_m_per_s": 4.61, "resistivity_times_mean_free_path_1e-16_ohm_m2": 27.6, "lowest_plasma_frequency_eV": 1.89, "highest_plasma_frequency_eV": 3.53, "resistivity_times_mean_free_path_along_best_axis_1e-16_ohm_m2": 20.3, "resistivity_times_mean_free_path_along_worst_axis_1e-16_ohm_m2": 57.3}, "structure": {"cell": {"a": 4.822, "b": 4.839, "c": 27.271}, "sites": [["Ba", "2a", 0, 0, 0], ["Ba", "4j", 0.5, 0, 0.1525], ["Pd", "4i", 0, 0, 0.2493], ["Pd", "4j", 0.5, 0, 0.3992], ["Bi", "4i", 0, 0, 0.4437], ["Bi", "4j", 0.5, 0, 0.2996]], "relaxed_in": "r²SCAN+rVV10", "starting_structure": "a calculated one from the Alexandria database"}, "ground_state": {"method": "r²SCAN+rVV10", "program": "dft", "energy_above_hull_meV_per_atom": 13, "magnetic_order": "none"}, "notes_on_the_results": {"notes": ["The plasma frequency is 3.53 eV along a, 3.12 along b and 1.89 along c, with a root mean square of 2.93. On their own k-mesh, these sums have 0.45 states per eV and atom at the Fermi level.", "The resistivity times λ is 20.3 × 10⁻¹⁶ Ω m² along a, 23.7 along b and 57.3 along c, with a harmonic mean of 27.6."]}, "run_times": {"this_property": ["r²SCAN+rVV10 single point with band energies, 5 runs (11 atoms, 128 k-points): from 13 s (bands at 57 k-points) to 53 s (bands at 320 k-points) on 16 vCPUs, summing to 2.1 min.", "BoltzTraP2, band interpolation and Boltzmann transport, 3 runs (11 atoms, 6 bands): from 4 s (57 irreducible k-points) to 5 s (335 irreducible k-points) on 4 vCPUs (AMD EPYC), summing to 13 s.", "Together these used 35 vCPU-minutes."]}}